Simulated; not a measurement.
{"film": "Rh", "face": "Rh(111)", "precursor": "Rh(MeCp)(chd)", "co_reactants": ["HCHO"], "abbreviations": {"MeCpH": "1-methylcyclopentadiene, C6H8", "MeCp": "methylcyclopentadienyl, C6H7", "chd": "1,3-cyclohexadiene, C6H8", "C6H6": "benzene, C6H6"}, "about": "A calculated cycle of thermal atomic layer deposition (ALD), in growth on one face of the film itself, so it says nothing of nucleation on another material. Its values are calculated, and use a measurement only where they say so. The precursor and the process may never have been tried, and volatility wasn't calculated. * marks an adsorbed species, (g) a gas and (s) a solid. Formulas show which atoms are joined, and no multiple bonds.", "caveat": "In rev-vdW-DF2's tests of this slab with Cl, CO and an adatom, a finer k-mesh than the energies' moved an energy of adsorption by up to 0.01 eV (0.6%), a wider cell (where the site was the same) by 0.04 eV (2.1%), and more held layers by 0.06 eV (3.0%), where the percentages are of those energies' mean size. The clean slab has no moment in rev-vdW-DF2, but r²SCAN+rVV10 has a magnetic state that is 3 meV an atom lower, which isn't used.", "series": ["Thermal ALD on Rh(111) with HCHO, in which the metal's precursor changes", "Thermal ALD on Rh(111) from Rh(MeCp)(chd), in which the co-reactant changes", "Thermal ALD from Rh(MeCp)(chd) and HCHO, in which the film or its face changes"], "conditions": "Rh(MeCp)(chd) at 10 Pa for 2 s, then HCHO at 100 Pa for 10 s, each followed by 5 s in vacuum.", "method": {"slab": "The slab was cut from the crystal at rev-vdW-DF2's lattice (a = 3.811 Å), and is 6.6 Å thick, with its lowest 50% of atoms held.", "dft": "Plane-wave PAW DFT in our DFT code. Each adsorbed fragment and each step was calculated alone on a slab about 11 to 14 Å wide. Learned potentials proposed poses and paths, and rev-vdW-DF2 gave the structures and the adsorbates' harmonic vibrations. r²SCAN+rVV10, optB88-vdW and RPBE are single points on those. optB88-vdW is close kin to rev-vdW-DF2, so their agreement shows little. RPBE has no dispersion, and can leave a molecule unbound on those structures, which acts as a false barrier to its landing, so its kinetics means little for bulky precursors. r²SCAN+rVV10 would make this slab a magnet, so for states with a moment it ran without spin, and rev-vdW-DF2's change with spin was added. ", "network": "The steps were listed by rule: the loss of each ligand, the scissions of small fragments, chosen transfers of H and of ligands, and the ways to volatile products. A step outside that list may be faster. A metal complex or silane that any of our cycles doses is taken only in the pose in which it lands, even where a step makes it on the face. Some have a form that is lower by 0.2 to about 2 eV, so such a step can be far too slow. A larger ligand breaks down only by the one or two routes that a rough search with the learned potential PET-MAD found easiest, and takes H in one order. That choice matters: for one Ru precursor, adding other cycles' carbon fragments cut the growth 7 to 600 times, and the precursor's own deposition thousands of times.", "rates": "Harmonic transition-state theory, on the adsorbates' own modes less a saddle's lowest, with those under 50 cm⁻¹ raised to that, and ideal gases with their full entropy. There's no tunnelling, and equivalent paths count once. Diffusion and a molecule's landing in its adsorbed state are assumed to have no barrier. An atom joins or leaves a solid, with no barrier, as a bare adatom. On a flat face a lone one usually lies well above the solid, so the last ligand may leave more easily at a real step or island. A metal atom can also do so with one of the face's O, as at a kink, and in a further run with one halogen. Either can give etching, which may or may not be real. Where DFT's layers of a compound film's own elements, or of Al or Zn, gather into islands, atoms also pass straight between those and the solids, which can speed etching as well as growth, though a step's values are a lone adatom's. Other atoms first have to leave theirs.", "simulation": "Our own mean-field rate equations, with 15 sites a nm² and nothing fitted to measurements, ran from the clean face for up to 100 cycles. Residues can go on building up for thousands, so even a growth that isn't marked as still changing may later fall, or stop. By-products never return, one with a metal, Si or B but no C or H leaves no faster than its vapour pressure in that functional allows (where it isn't also a reactant, and the calculated solids and 100 Pa of O2 can make it up; RPBE's is often many powers of ten above the others', and can give false etching), and the face keeps its structure. In a cycle, residues stay on top and block the face, and a solid that their chemical potentials favour is only noted. The precursor was also run by itself, on the steps that all its cycles on this face share, and once more with its metal's carbides, nitrides, oxides and phosphides free to grow and one atomic layer of the film within reach. Any carbon of its own can also become graphite, with no barrier, in a third such run, and in no other. In those three its own O, and its N except on a nitride, are crowded as its other fragments are. No other solid has a surface of its own, so the model can miss the growth of an oxide that ends a real window. The cycles ended sooner only where they repeated exactly, or were very slow to integrate. Any others are marked as still changing if their deposit varied by over 5% plus 0.005 atoms a nm² in the last 30, unless they swing. A swing's mean can depend on the time steps. Bare foreign adatoms that are under 1e-20 a site name no solid, unless the face also holds islands of them, or bare carbon chains.", "crowding": "A fragment's binding weakens as in DFT's layers of it, or of one with the same two or more atoms other than H, and steeply beyond the densest, which a small cell can make too sharp for a large ligand. Any other, and NH3, is raised by the layer's spreading pressure times its van der Waals footprint, and if it's volatile by at most its binding. Any attraction in DFT's layers is left out, unless single atoms gather into islands. A gas with a calculated vapour pressure counts as volatile above 1e-4 Pa, a sharp switch that can itself start or stop the growth. Only this cycle's own layers lend their curves, so another cycle on this face may crowd the same fragment differently. A molecule that may lie on top of the layer takes almost no room, so one that evaporates slowly can pile up past a layer. A metal complex's saddle is raised as its reactants are, and any other by the mean of its two sides. There are no hydrogen bonds between unlike species, so NH3 and H2O are hindered too much. In 5678 of our rev-vdW-DF2 calculations of a fragment or a saddle in a layer of another, made after this rule was chosen, the mean rise was 0.52 eV, and 0.80 eV by this rule, whose mean error was 0.50 eV (77% of the rises' mean size). 40% of those layers were of O, CO, Cl or F, and 75% on pure metals. A full layer can jam, since a step's products need their whole size in it, which can give a false lack of growth. Growth can be very sensitive to those sizes: making one residue 7% smaller cut one cycle's a hundredfold, and giving fragments that differ only in H their own sizes, in place of one, moved some onsets by over 200 K, in several functionals alike. The model also assumes that H crowds only H, that bare metal atoms crowd only each other, that a co-reactant's own O, N, halogen, Si, B, Al or Zn species crowd only each other (but for O beside a halide or oxide precursor), and that all the rest crowd each other. In DFT's layers those groups do crowd each other. The assumption stands in for a real layer's defects and for reactions on top of it, so the groups' amounts can add up to more than a real face holds. One further run has a single group. Where a layer was calculated in two cells, and its lone fragment binds more strongly in the wider one than in the narrower, that gain is left out, as is any smaller repulsion."}, "checks_against_measurements": ["This model missed our pass mark against published processes (70% of each outcome right, and temperatures within 50 K, better than guessing their median and 75% in order). So did an earlier version, whose cases guided its changes. It ran at its own doses, on flat faces, and is fitted to no case, but wasn't built blind to any. Growth counted, self-limited or not, at any temperature that the paper tried, unless one foreign solid stayed favoured. The figures are rev-vdW-DF2's. Its new cases are too few for a pass. Of 6 processes that grew the metal, it grew it in 3, but all of those are just old cases with one more dose. In 6 that grew an oxide or a nitride, it grew no metal, but nothing else either. For 7 precursors, its temperatures of decomposition were a mean 219 K from the published ones (42% of the absolute temperature; +162 K with its sign), or 120 K (23%; +40 K) if their carbon can become graphite, against 85 K for guessing their median. Many of the published ones are only upper bounds, and one is disputed. On the old cases, which are no test of the changes, it grew the metal in 19 of the 24 that did (RPBE in 4, and rev-vdW-DF2 in 2 if every adsorbate crowds every other), and wrongly in 3 of the 11 that didn't. It was off by 78 K (16%; +58 K) in 18 lowest reported temperatures of growth, against 47 K for guessing, and by 267 K (50%; +255 K) in 8 of decomposition, or 126 K (24%; +37 K) with graphite, against 86 K. Temperatures outside 50 to 650 °C count as those ends, and without graphite 9 of the 15 precursors didn't decompose below 650 °C. Most of the processes that grew the metal burn the ligands of Ru, Rh or Ir, and none confirms the model's growth from a chloride, or of a silicide or an aluminide.", "Against the tabulated enthalpies of 26 whole reactions of 12 precursors (halides, carbonyls and RuO₄), for each molecule of precursor, the mean absolute error was 1.57 eV (47% of the mean size) in rev-vdW-DF2, 1.59 (47%) in r²SCAN+rVV10, 1.94 (57%) in optB88-vdW and 1.76 (52%) in RPBE. Every one was too far uphill in every method, so the methods' spread doesn't show this error. VASP repeated three of them in all but RPBE, and was a further 0.05 to 0.36 eV uphill (2% to 13% of the error). In rev-vdW-DF2, 93 differences between them of over 0.3 eV (5.1 on average) were 15% off, and 95% had the right sign. So rev-vdW-DF2 missed our pass mark (0.5 eV and 15%). For 3 that burn two precursors' ligands, the mean absolute error was 5.53 eV (8.9% of the mean size) in rev-vdW-DF2, 4.46 (7.1%) in r²SCAN+rVV10, 5.67 (9.1%) in optB88-vdW and 4.88 (7.8%) in RPBE. So rev-vdW-DF2 missed our pass mark (the same).", "Against 15 barriers of small molecules on Ru, Rh, Ir and NiAl, derived from measurements (three are those of functionals that match molecular beams, one of them RPBE), the mean absolute error was 0.41 eV (46% of the mean size) in rev-vdW-DF2, 0.50 (55%) in r²SCAN+rVV10, 0.35 (39%) in optB88-vdW and 0.16 (18%) in RPBE. On average rev-vdW-DF2 put the 7 from the gas 0.56 eV (77%) too low, the 5 splittings on the surface 0.29 eV (31%) too low and the 3 recombinations 0.28 eV (22%) too high. In rev-vdW-DF2, 29 differences between them of over 0.2 eV (0.87 on average) were 58% off, and 86% had the right sign. So rev-vdW-DF2 missed our pass mark (0.2 eV and 25%, with differences under 50% off and 85% right in sign). RPBE met it. Trends between faces are barely tested. No measured case had a halogen, a precursor or a large ligand, or was on Mo or a silicide.", "Against 9 binding energies of H, O and small molecules on Ru, Rh and Ir, derived from measurements, the mean absolute error was 0.33 eV (29% of the mean size) in rev-vdW-DF2, 0.49 (43%) in r²SCAN+rVV10, 0.33 (29%) in optB88-vdW and 0.29 (25%) in RPBE. In rev-vdW-DF2, all of them were too strong. RPBE's error is mostly that of NH₃ and two alkanes, which it binds too weakly or not at all. In rev-vdW-DF2, 7 differences between them of over 0.2 eV (0.61 on average) were 25% off, and 100% had the right sign. So rev-vdW-DF2 missed our pass mark (0.2 eV and 25%, with differences under 50% off and 85% right in sign). Trends between faces are barely tested. No measured case had a halogen, a precursor or a large ligand, or was on Mo or a compound."], "this_network": {"fragments": 82, "steps": {"with a saddle": 111, "with no saddle on their lowest proposed path": 1, "with an estimated top": 1}, "layers": 12}, "how_steps_are_given": "Each functional's list is the reaction energy and the barrier (electronic, in eV), and log10 of the rate constant per second at 200, 300 and 400 °C. All are for the bare face, and count from reactants that lie apart, so crowding changes them. A rate is the constant times each reactant's coverage, and a landing's is for one site at its dose's pressure. The bonds and the prefactor are rev-vdW-DF2's, and the prefactor goes with the electronic barrier at 300 °C. The lists of fastest steps rank only scissions, chosen transfers and desorption, and not additions or most other reverse steps, which may be faster.", "cycle": {"simulation": "rev-vdW-DF2's at 475 °C", "outcome": "self-limited growth, with solid C favoured", "its last cycle's balance for each Rh atom, to two figures, without traces but with side reactions, which an endless supply of gas can make huge": "Rh(MeCp)(chd)(g) + 4.5e+06 HCHO(g) → Rh(s) + 0.049 chd(g) + 2.6 C6H6(g) + 4.4 CO2(g) + 0.19 C2H2(g) + 4.5e+06 CO(g) + 4.5e+06 H2(g) + 0.098 CH4(g) + 0.068 H2O(g)", "route": "One closed route along that cycle's net flows, for one unit of Rh. Others run beside it, so its net reaction needn't be the balance.", "net": {"reaction": "Rh(MeCp)(chd)(g) + 5/4 HCHO(g) → Rh(s) + 2 C6H6(g) + 5/4 CO(g) + 11/4 H2(g)", "electronic energy, and free energy at 200, 300 and 400 °C with each gas at 1 bar, in eV": {"rev-vdW-DF2": [0.16, -2.67, -3.14, -3.62], "r²SCAN+rVV10": [0.44, -2.39, -2.87, -3.35], "optB88-vdW": [-0.08, -2.91, -3.39, -3.87], "RPBE": [-0.16, -2.99, -3.46, -3.94]}, "agreement": "The functionals agree on the sign at 300 °C, where they differ by up to 0.59 eV, or 18% of its mean size.", "by_other_methods": {"about": "Enthalpy at 298 K, partly from measurement. The gases and the solid's free atoms are in each method, in Gaussians, with rev-vdW-DF2's vibrations. The atoms condense by their elements' measured enthalpies of sublimation (CRC Handbook, 2000), and a compound forms from its elements in rev-vdW-DF2. It has no spin–orbit coupling, whose lowering of a heavy atom would put deposition further downhill. No rate or simulation uses it. Against the tabulated enthalpies of 12 reductions of gaseous halides and oxides by H₂, the mean absolute error was 0.46 eV (20% of the mean size) in ωB97M-V, 0.55 (23%) in ωB97M(2) and 0.35 (15%) in CCSD(T). So ωB97M-V missed our pass mark (0.5 eV and 15%). On the 26 reactions by which the slabs' methods were checked, the mean absolute error was 0.72 eV (21% of the mean size) in ωB97M-V, 0.85 (25%) in ωB97M(2) and 0.32 (9.4%) in CCSD(T). On the 3 that burn ligands, the mean absolute error was 1.68 eV (2.7% of the mean size) in ωB97M-V, 1.68 (2.7%) in ωB97M(2) and 0.32 (2.1%) in CCSD(T) (on the 1 that gave a value). No scored case had Rh or Ir.", "enthalpy_at_25_°C_eV": {"CCSD(T)": -0.32, "ωB97M-V": -0.81, "ωB97M(2)": -0.07}}}, "doses": [{"dose": "Rh(MeCp)(chd)", "sum": "Rh(MeCp)(chd)(g) → Rh(s) + C6H6(g) + CCHCHCHC* + 1/4 CCHCHC* + 11/4 H2(g)", "steps": [{"step": "Rh(MeCp)(chd)(g) → Rh(MeCp)(chd)*", "rev-vdW-DF2": [-1.35, 0.0, 3.7, 3.7, 3.6], "r²SCAN+rVV10": [-1.73, 0.0, 3.7, 3.7, 3.6], "optB88-vdW": [-1.36, 0.0, 3.7, 3.7, 3.6], "RPBE": [0.51, 0.51, -6.1, -5.1, -4.3]}, {"step": "Rh(MeCp)(chd)* → Rh(cyclo[C(CH2)CHCHCHCH])(chd)* + H*", "rev-vdW-DF2": [-2.24, 0.35, 10.3, 10.7, 11.1], "r²SCAN+rVV10": [-2.54, 0.31, 10.7, 11.1, 11.4], "optB88-vdW": [-2.16, 0.45, 9.2, 9.9, 10.3], "RPBE": [-1.04, 0.53, 8.4, 9.1, 9.7], "bonds_at_the_saddle": "C–H 1.43 Å", "log10_prefactor": 13.8}, {"step": "Rh(cyclo[C(CH2)CHCHCHCH])(chd)* → Rh(chd)* + cyclo[C(CH2)CHCHCHCH]*", "note": "Its lowest proposed path had no saddle. Any further barrier is the height of a pose on that path over the lowest one.", "rev-vdW-DF2": [-0.29, 0.21, 10.7, 11.1, 11.3], "r²SCAN+rVV10": [-0.23, 0.2, 10.8, 11.1, 11.4], "optB88-vdW": [-0.29, 0.21, 10.7, 11.1, 11.3], "RPBE": [-0.85, 0.18, 11.0, 11.3, 11.6], "log10_prefactor": 12.9}, {"step": "Rh(chd)* → Rh(cyclo[CH2CHCHCHCHCH])* + H*", "rev-vdW-DF2": [-0.45, 0.58, 6.8, 7.7, 8.3], "r²SCAN+rVV10": [-0.64, 0.51, 7.5, 8.3, 8.8], "optB88-vdW": [-0.33, 0.63, 6.2, 7.2, 7.9], "RPBE": [0.3, 1.04, 1.8, 3.5, 4.8], "bonds_at_the_saddle": "C–H 1.18 Å", "log10_prefactor": 12.7}, {"step": "Rh(cyclo[CH2CHCHCHCHCH])* → Rh* + cyclo[CH2CHCHCHCHCH]*", "note": "Its top is the highest of several saddles.", "rev-vdW-DF2": [-0.04, 0.8, 4.4, 5.8, 6.9], "r²SCAN+rVV10": [-0.05, 0.88, 3.5, 5.1, 6.2], "optB88-vdW": [-0.01, 0.79, 4.4, 5.9, 6.9], "RPBE": [0.1, 0.73, 5.1, 6.4, 7.3], "bonds_at_the_saddle": "Rh–C 2.10 Å", "log10_prefactor": 12.8}, {"step": "cyclo[CH2CHCHCHCHCH]* → C6H6* + H*", "rev-vdW-DF2": [-0.6, 0.34, 10.4, 10.8, 11.2], "r²SCAN+rVV10": [-0.66, 0.33, 10.4, 10.9, 11.2], "optB88-vdW": [-0.53, 0.43, 9.5, 10.1, 10.5], "RPBE": [-0.47, 0.44, 9.3, 10.0, 10.4], "bonds_at_the_saddle": "C–H 1.51 Å", "log10_prefactor": 13.8}, {"step": "cyclo[C(CH2)CHCHCHCH]* → cyclo[C(CH)CHCHCHCH]* + H*", "rev-vdW-DF2": [0.47, 0.96, 4.2, 5.7, 6.8], "r²SCAN+rVV10": [0.44, 0.96, 4.2, 5.7, 6.8], "optB88-vdW": [0.59, 1.08, 2.9, 4.7, 5.9], "RPBE": [0.59, 1.08, 2.9, 4.7, 5.9], "bonds_at_the_saddle": "C–H 1.65 Å", "log10_prefactor": 14.2}, {"step": "C6H6* → C6H6(g)", "rev-vdW-DF2": [2.39, 2.39, -7.8, -3.4, -0.4], "r²SCAN+rVV10": [2.81, 2.81, -12.3, -7.1, -3.5], "optB88-vdW": [2.21, 2.21, -5.9, -1.8, 1.0], "RPBE": [0.61, 0.61, 11.1, 12.2, 13.0], "log10_prefactor": 17.6}, {"step": "cyclo[C(CH)CHCHCHCH]* → cyclo[C(C)CHCHCHCH]* + H*", "rev-vdW-DF2": [-0.03, 0.57, 8.2, 9.1, 9.7], "r²SCAN+rVV10": [-0.13, 0.51, 8.8, 9.6, 10.1], "optB88-vdW": [0.06, 0.65, 7.3, 8.4, 9.1], "RPBE": [0.05, 0.63, 7.5, 8.5, 9.2], "bonds_at_the_saddle": "C–H 1.58 Å", "log10_prefactor": 14.1}, {"step": "cyclo[C(C)CHCHCHCH]* → cyclo[C(C)CCHCHCH]* + H*", "rev-vdW-DF2": [0.6, 1.14, 3.0, 4.9, 6.2], "r²SCAN+rVV10": [0.61, 1.19, 2.4, 4.4, 5.8], "optB88-vdW": [0.59, 1.13, 3.1, 5.0, 6.3], "RPBE": [0.45, 1.01, 4.3, 6.0, 7.2], "bonds_at_the_saddle": "C–H 1.63 Å", "log10_prefactor": 14.9}, {"step": "cyclo[C(C)CCHCHCH]* → CCHCHCHCC*", "rev-vdW-DF2": [-0.41, 0.73, 6.2, 7.6, 8.5], "r²SCAN+rVV10": [-0.42, 0.79, 5.5, 7.0, 8.0], "optB88-vdW": [-0.47, 0.71, 6.4, 7.7, 8.6], "RPBE": [-0.63, 0.57, 7.9, 9.0, 9.7], "bonds_at_the_saddle": "C–C 1.94 Å", "log10_prefactor": 13.9}, {"step": "CCHCHCHCC* → CCHCHCHC* + C*", "rev-vdW-DF2": [-0.44, 0.83, 4.7, 6.1, 7.1], "r²SCAN+rVV10": [-0.67, 0.8, 4.9, 6.3, 7.3], "optB88-vdW": [-0.29, 0.92, 3.7, 5.3, 6.4], "RPBE": [-0.06, 0.98, 3.0, 4.7, 6.0], "bonds_at_the_saddle": "C–C 1.97 Å", "log10_prefactor": 13.4}, {"step": "C* + H* → CH*", "times": "1/2", "rev-vdW-DF2": [-0.28, 0.74, 5.5, 6.9, 7.8], "r²SCAN+rVV10": [-0.17, 0.82, 4.7, 6.2, 7.3], "optB88-vdW": [-0.35, 0.74, 5.5, 6.9, 7.9], "RPBE": [-0.37, 0.73, 5.6, 7.0, 8.0], "bonds_at_the_saddle": "C–H 1.61 Å", "log10_prefactor": 13.4}, {"step": "CH* + C* → CHC*", "times": "1/4", "rev-vdW-DF2": [0.45, 1.33, -1.1, 1.3, 3.1], "r²SCAN+rVV10": [0.57, 1.42, -2.1, 0.5, 2.4], "optB88-vdW": [0.45, 1.31, -1.0, 1.5, 3.2], "RPBE": [0.42, 1.3, -0.8, 1.6, 3.3], "bonds_at_the_saddle": "C–C 2.29 Å", "log10_prefactor": 13.0}, {"step": "CHC* + CH* → CHCHC*", "times": "1/4", "rev-vdW-DF2": [0.07, 1.21, 0.1, 2.3, 3.9], "r²SCAN+rVV10": [0.16, 1.35, -1.4, 1.2, 2.9], "optB88-vdW": [0.0, 1.17, 0.5, 2.7, 4.2], "RPBE": [0.01, 1.19, 0.3, 2.5, 4.1], "bonds_at_the_saddle": "C–C 2.00 Å", "log10_prefactor": 13.0}, {"step": "CHCHC* + C* → CCHCHC*", "times": "1/4", "rev-vdW-DF2": [-0.54, 0.99, 2.3, 4.2, 5.5], "r²SCAN+rVV10": [-0.39, 1.15, 0.7, 2.8, 4.3], "optB88-vdW": [-0.56, 1.0, 2.2, 4.1, 5.4], "RPBE": [-0.59, 0.99, 2.4, 4.2, 5.5], "bonds_at_the_saddle": "C–C 2.08 Å", "log10_prefactor": 12.9}, {"step": "2 H* → H2*, with no saddle by assumption", "times": "11/4", "note": "Many starts of H2* fell apart as they relaxed on the learned potential PET-MAD, so the simulation lets it split and rejoin with no saddle, beside any path that has one. DFT didn't test that.", "reaction_energy_eV": {"rev-vdW-DF2": 0.57, "r²SCAN+rVV10": 0.62, "optB88-vdW": 0.53, "RPBE": 0.53}}, {"step": "H2* → H2(g)", "times": "11/4", "rev-vdW-DF2": [0.47, 0.47, 9.4, 10.2, 10.7], "r²SCAN+rVV10": [0.65, 0.65, 7.4, 8.6, 9.3], "optB88-vdW": [0.39, 0.39, 10.3, 10.9, 11.3], "RPBE": [0.22, 0.22, 12.0, 12.3, 12.6], "log10_prefactor": 14.3}, {"step": "Rh* → Rh(s)", "reaction_energy_eV": {"rev-vdW-DF2": -1.55, "r²SCAN+rVV10": -1.62, "optB88-vdW": -1.47, "RPBE": -1.36}}]}, {"dose": "HCHO", "sum": "CCHCHCHC* + 1/4 CCHCHC* + 5/4 HCHO(g) → C6H6(g) + 5/4 CO(g)", "steps": [{"step": "CCHCHCHC* → CHCHCHC* + C*", "rev-vdW-DF2": [0.58, 1.68, -4.7, -1.6, 0.5], "r²SCAN+rVV10": [0.44, 1.68, -4.7, -1.7, 0.5], "optB88-vdW": [0.71, 1.69, -4.8, -1.8, 0.4], "RPBE": [0.76, 1.72, -5.2, -2.0, 0.2], "bonds_at_the_saddle": "C–C 2.31 Å", "log10_prefactor": 13.1}, {"step": "CHCHCHC* → CHCHC* + CH*", "times": "1/2", "rev-vdW-DF2": [0.0, 0.92, 3.6, 5.3, 6.4], "r²SCAN+rVV10": [-0.09, 0.96, 3.2, 4.9, 6.1], "optB88-vdW": [0.0, 0.94, 3.4, 5.1, 6.3], "RPBE": [-0.01, 0.94, 3.5, 5.1, 6.3], "bonds_at_the_saddle": "C–C 1.94 Å", "log10_prefactor": 13.4}, {"step": "CHCHCHC* → CCHCHC* + H*", "times": "1/2", "rev-vdW-DF2": [-0.25, 0.33, 10.8, 11.2, 11.5], "r²SCAN+rVV10": [-0.31, 0.3, 11.0, 11.4, 11.7], "optB88-vdW": [-0.21, 0.38, 10.2, 10.7, 11.1], "RPBE": [-0.23, 0.36, 10.4, 10.9, 11.3], "bonds_at_the_saddle": "C–H 1.57 Å", "log10_prefactor": 14.1}, {"step": "CHCHC* → CHC* + CH*", "times": "1/4", "rev-vdW-DF2": [-0.07, 1.14, 2.0, 4.1, 5.5], "r²SCAN+rVV10": [-0.16, 1.19, 1.5, 3.6, 5.1], "optB88-vdW": [0.0, 1.17, 1.7, 3.8, 5.2], "RPBE": [-0.01, 1.18, 1.6, 3.7, 5.2], "bonds_at_the_saddle": "C–C 2.00 Å", "log10_prefactor": 14.1}, {"step": "CHCHC* + C* → CCHCHC*", "times": "1/4", "values": "as above"}, {"step": "CCHCHC* + CH* → CHCCHCHC*", "times": "3/4", "rev-vdW-DF2": [0.42, 1.25, -0.3, 2.0, 3.7], "r²SCAN+rVV10": [0.61, 1.41, -2.0, 0.6, 2.5], "optB88-vdW": [0.27, 1.16, 0.6, 2.8, 4.4], "RPBE": [0.22, 1.1, 1.2, 3.3, 4.8], "bonds_at_the_saddle": "C–C 2.35 Å", "log10_prefactor": 13.0}, {"step": "CHCCHCHC* + C* → CCHCHCCHC*", "times": "3/4", "rev-vdW-DF2": [-0.24, 1.1, 1.0, 3.1, 4.5], "r²SCAN+rVV10": [-0.23, 1.2, -0.1, 2.2, 3.8], "optB88-vdW": [-0.16, 1.07, 1.3, 3.3, 4.7], "RPBE": [-0.08, 1.08, 1.2, 3.2, 4.7], "bonds_at_the_saddle": "C–C 2.15 Å", "log10_prefactor": 12.7}, {"step": "CCHCHC* + CHC* → CCHCHCCHC*", "times": "1/4", "rev-vdW-DF2": [-0.28, 1.18, 0.5, 2.7, 4.2], "r²SCAN+rVV10": [-0.19, 1.28, -0.6, 1.8, 3.5], "optB88-vdW": [-0.33, 1.18, 0.5, 2.7, 4.3], "RPBE": [-0.28, 1.21, 0.1, 2.4, 4.0], "bonds_at_the_saddle": "C–C 1.95 Å", "log10_prefactor": 13.1}, {"step": "HCHO(g) → HCHO*", "times": "5/4", "rev-vdW-DF2": [-1.13, 0.0, 5.2, 5.1, 5.1], "r²SCAN+rVV10": [-1.4, 0.0, 5.2, 5.1, 5.1], "optB88-vdW": [-1.11, 0.0, 5.2, 5.1, 5.1], "RPBE": [-0.34, 0.0, 3.7, 3.3, 3.1]}, {"step": "HCHO* → HCO* + H*", "times": "5/4", "rev-vdW-DF2": [-0.52, 0.13, 13.0, 13.0, 13.1], "r²SCAN+rVV10": [-0.57, 0.11, 13.0, 13.1, 13.1], "optB88-vdW": [-0.43, 0.22, 12.1, 12.3, 12.5], "RPBE": [-0.49, 0.14, 13.0, 13.0, 13.1], "bonds_at_the_saddle": "C–H 1.40 Å", "log10_prefactor": 14.2}, {"step": "HCO* → CO* + H*", "times": "5/4", "rev-vdW-DF2": [-1.08, 0.34, 10.3, 10.8, 11.2], "r²SCAN+rVV10": [-1.15, 0.31, 10.7, 11.2, 11.5], "optB88-vdW": [-1.01, 0.39, 9.8, 10.4, 10.9], "RPBE": [-1.15, 0.35, 10.2, 10.8, 11.2], "bonds_at_the_saddle": "C–H 1.19 Å", "log10_prefactor": 13.9}, {"step": "CCHCHCCHC* + H* → CCHCHCHCHC*", "rev-vdW-DF2": [-0.15, 0.73, 5.9, 7.3, 8.2], "r²SCAN+rVV10": [-0.08, 0.88, 4.3, 6.0, 7.1], "optB88-vdW": [-0.28, 0.64, 6.8, 8.0, 8.9], "RPBE": [-0.29, 0.53, 8.0, 9.0, 9.7], "bonds_at_the_saddle": "C–H 1.54 Å", "log10_prefactor": 13.7}, {"step": "CCHCHCHCHC* → cyclo[CCCHCHCHCH]*", "rev-vdW-DF2": [0.56, 1.33, 0.2, 2.7, 4.5], "r²SCAN+rVV10": [0.77, 1.55, -2.1, 0.8, 2.9], "optB88-vdW": [0.36, 1.2, 1.7, 3.9, 5.5], "RPBE": [0.05, 0.85, 5.3, 6.9, 8.1], "bonds_at_the_saddle": "C–C 1.95 Å", "log10_prefactor": 14.4}, {"step": "cyclo[CCCHCHCHCH]* + H* → cyclo[CCHCHCHCHCH]*", "rev-vdW-DF2": [-0.38, 0.65, 6.0, 7.3, 8.1], "r²SCAN+rVV10": [-0.47, 0.68, 5.7, 7.0, 7.9], "optB88-vdW": [-0.28, 0.65, 6.0, 7.2, 8.1], "RPBE": [0.12, 0.68, 5.7, 7.0, 7.9], "bonds_at_the_saddle": "C–H 1.47 Å", "log10_prefactor": 13.0}, {"step": "cyclo[CCHCHCHCHCH]* + H* → C6H6*", "rev-vdW-DF2": [-0.63, 0.49, 8.0, 9.0, 9.6], "r²SCAN+rVV10": [-0.56, 0.54, 7.5, 8.5, 9.3], "optB88-vdW": [-0.72, 0.5, 8.0, 9.0, 9.6], "RPBE": [-0.7, 0.51, 7.9, 8.9, 9.6], "bonds_at_the_saddle": "C–H 1.72 Å", "log10_prefactor": 13.3}, {"step": "C6H6* → C6H6(g)", "values": "as above"}, {"step": "CO* → CO(g)", "times": "5/4", "rev-vdW-DF2": [2.1, 2.1, -5.7, -1.9, 0.7], "r²SCAN+rVV10": [2.3, 2.3, -7.8, -3.7, -0.8], "optB88-vdW": [2.0, 2.0, -4.6, -1.0, 1.5], "RPBE": [1.58, 1.58, -0.2, 2.7, 4.6], "log10_prefactor": 16.6}]}]}, "competing_reactions": {"fastest_steps_of_each_reactant_and_ligand": {"Rh(MeCp)(chd)*": [{"step": "Rh(MeCp)(chd)* → Rh(cyclo[C(CH2)CHCHCHCH])(chd)* + H*", "values": "as above"}, {"step": "Rh(MeCp)(chd)* → Rh(chd)* + (MeCp)*", "note": "Its top isn't a converged saddle, but is held where a learned potential's was.", "rev-vdW-DF2": [-2.11, 0.34, 8.5, 9.1, 9.5], "r²SCAN+rVV10": [-2.26, 0.36, 8.3, 8.9, 9.4], "optB88-vdW": [-2.11, 0.34, 8.5, 9.1, 9.6], "RPBE": [-1.68, 0.43, 7.6, 8.4, 8.9], "log10_prefactor": 12.1}, {"step": "Rh(MeCp)(chd)* → Rh(cyclo[CH2CHCHCHCHCH])(MeCp)* + H*", "rev-vdW-DF2": [-2.38, 0.72, 6.3, 7.4, 8.2], "r²SCAN+rVV10": [-2.69, 0.77, 5.7, 7.0, 7.8], "optB88-vdW": [-2.24, 0.74, 6.1, 7.3, 8.1], "RPBE": [-0.91, 0.61, 7.5, 8.4, 9.1], "bonds_at_the_saddle": "C–H 1.48 Å", "log10_prefactor": 13.8}, {"step": "Rh(MeCp)(chd)* → Rh(MeCp)(chd)(g)", "rev-vdW-DF2": [1.35, 1.35, 3.0, 5.4, 7.1], "r²SCAN+rVV10": [1.73, 1.73, -1.1, 2.1, 4.3], "optB88-vdW": [1.36, 1.36, 2.8, 5.3, 7.0], "RPBE": [-0.51, 0.0, 13.0, 13.1, 13.1], "log10_prefactor": 17.3}], "HCHO*": [{"step": "HCHO* → HCO* + H*", "values": "as above"}, {"step": "HCHO* → HCHO(g)", "rev-vdW-DF2": [1.13, 1.13, 6.0, 7.9, 9.3], "r²SCAN+rVV10": [1.4, 1.4, 3.2, 5.6, 7.3], "optB88-vdW": [1.11, 1.11, 6.2, 8.1, 9.4], "RPBE": [0.34, 0.34, 13.0, 13.1, 13.1], "log10_prefactor": 17.9}, {"step": "HCHO* → CH2* + O*", "rev-vdW-DF2": [-0.33, 1.1, 2.1, 4.1, 5.5], "r²SCAN+rVV10": [-0.43, 1.14, 1.7, 3.7, 5.2], "optB88-vdW": [-0.24, 1.08, 2.3, 4.2, 5.6], "RPBE": [-0.23, 1.13, 1.8, 3.9, 5.3], "bonds_at_the_saddle": "C–O 2.04 Å", "log10_prefactor": 13.8}], "(MeCp)*": [{"step": "(MeCp)* → cyclo[C(CH2)CHCHCHCH]* + H*", "rev-vdW-DF2": [-0.42, 0.38, 10.3, 10.8, 11.2], "r²SCAN+rVV10": [-0.51, 0.34, 10.8, 11.2, 11.5], "optB88-vdW": [-0.34, 0.47, 9.3, 10.0, 10.5], "RPBE": [-0.21, 0.56, 8.4, 9.3, 9.8], "bonds_at_the_saddle": "C–H 1.42 Å", "log10_prefactor": 14.1}], "chd*": [{"step": "chd* → cyclo[CH2CHCHCHCHCH]* + H*", "rev-vdW-DF2": [-0.62, 0.29, 10.2, 10.7, 11.1], "r²SCAN+rVV10": [-0.73, 0.28, 10.3, 10.8, 11.1], "optB88-vdW": [-0.52, 0.32, 9.9, 10.4, 10.8], "RPBE": [-0.45, 0.31, 10.0, 10.5, 10.9], "bonds_at_the_saddle": "C–H 1.14 Å", "log10_prefactor": 13.3}, {"step": "chd* → chd(g)", "rev-vdW-DF2": [2.4, 2.4, -7.2, -2.7, 0.4], "r²SCAN+rVV10": [2.81, 2.81, -11.5, -6.3, -2.7], "optB88-vdW": [2.3, 2.3, -6.1, -1.9, 1.1], "RPBE": [0.7, 0.7, 11.0, 12.2, 13.1], "log10_prefactor": 18.4}]}, "the_precursor_alone": {"about": "One dose and purge of the precursor on the clean face at 400 °C, in rev-vdW-DF2's simulation.", "gases_given_off_less_taken_up_per_nm2": {"H2(g)": 6.8, "Rh(MeCp)(chd)(g)": -1.7, "C6H6(g)": 0.38, "chd(g)": 0.0058}, "left_on_each_nm2": {"CCHCHC*": 2.4, "CCHCHCHC*": 1.7}, "one_of_its_routes": "Rh(MeCp)(chd)(g) → Rh(s) + C6H6(g) + CCHCHCHC* + 1/4 CCHCHC* + 11/4 H2(g)", "steps": [{"step": "Rh(MeCp)(chd)(g) → Rh(MeCp)(chd)*", "values": "as above"}, {"step": "Rh(MeCp)(chd)* → Rh(cyclo[C(CH2)CHCHCHCH])(chd)* + H*", "values": "as above"}, {"step": "Rh(cyclo[C(CH2)CHCHCHCH])(chd)* → Rh(chd)* + cyclo[C(CH2)CHCHCHCH]*", "values": "as above"}, {"step": "Rh(chd)* → Rh(cyclo[CH2CHCHCHCHCH])* + H*", "values": "as above"}, {"step": "Rh(cyclo[CH2CHCHCHCHCH])* → Rh* + cyclo[CH2CHCHCHCHCH]*", "values": "as above"}, {"step": "cyclo[CH2CHCHCHCHCH]* → C6H6* + H*", "values": "as above"}, {"step": "cyclo[C(CH2)CHCHCHCH]* → cyclo[C(CH)CHCHCHCH]* + H*", "values": "as above"}, {"step": "C6H6* → C6H6(g)", "values": "as above"}, {"step": "cyclo[C(CH)CHCHCHCH]* → cyclo[C(C)CHCHCHCH]* + H*", "values": "as above"}, {"step": "cyclo[C(C)CHCHCHCH]* → cyclo[C(C)CCHCHCH]* + H*", "values": "as above"}, {"step": "cyclo[C(C)CCHCHCH]* → CCHCHCHCC*", "values": "as above"}, {"step": "CCHCHCHCC* → CCHCHCHC* + C*", "values": "as above"}, {"step": "C* + H* → CH*", "times": "1/2", "values": "as above"}, {"step": "CH* + C* → CHC*", "times": "1/4", "values": "as above"}, {"step": "CHC* + CH* → CHCHC*", "times": "1/4", "values": "as above"}, {"step": "CHCHC* + C* → CCHCHC*", "times": "1/4", "values": "as above"}, {"step": "2 H* → H2*, with no saddle by assumption", "times": "11/4", "values": "as above"}, {"step": "H2* → H2(g)", "times": "11/4", "values": "as above"}, {"step": "Rh* → Rh(s)", "values": "as above"}]}, "by_thermodynamics": {"about": "Each reactant's most favourable overall reaction by itself or with the film, whatever its rate, among the calculated solids and this network's gases, by rev-vdW-DF2's free energy at 300 °C.", "Rh(MeCp)(chd)": {"reaction": "Rh(MeCp)(chd)(g) → Rh(s) + 33/4 C(s) + 15/4 CH4(g)", "electronic energy, and free energy at 200, 300 and 400 °C with each gas at 1 bar, in eV": {"rev-vdW-DF2": [-4.95, -6.7, -7.03, -7.34], "r²SCAN+rVV10": [-5.11, -6.86, -7.19, -7.49], "optB88-vdW": [-5.15, -6.9, -7.22, -7.53], "RPBE": [-4.02, -5.77, -6.1, -6.41]}, "agreement": "The functionals agree on the sign at 300 °C, where they differ by up to 1.12 eV, or 16% of its mean size."}, "HCHO": {"reaction": "HCHO(g) → 1/2 CO2(g) + 1/2 CH4(g)", "electronic energy, and free energy at 200, 300 and 400 °C with each gas at 1 bar, in eV": {"rev-vdW-DF2": [-1.35, -1.21, -1.19, -1.17], "r²SCAN+rVV10": [-1.45, -1.31, -1.29, -1.28], "optB88-vdW": [-1.33, -1.19, -1.17, -1.15], "RPBE": [-1.36, -1.22, -1.21, -1.19]}, "agreement": "The functionals agree on the sign at 300 °C, where they differ by up to 0.12 eV, or 10% of its mean size."}}, "decomposition_in_the_gas": {"method": "Single points in Gaussian bases in our DFT code, on PBE0-D3(BJ) structures, for the single steps that a search with the learned potential OrbMol-v2 found likeliest. Saddles have transition-state theory's rates, and bonds that break without one a ceiling, from rejoining at every collision. The rates are for 10 Pa of the vapour in 100 Pa of N2, and are forward ones alone, so less is lost where the products rejoin. Surfaces, chains and routes of several steps aren't counted, and can be far faster. Against 5 measured rates of silanes' and aluminium alkyls' eliminations at high pressure, the rates were off by a mean factor of 18.1 in ωB97M-V, 19.8 in PBE0-D3(BJ) and 86.0 in r²SCAN-D4. As free-energy barriers, in ωB97M-V, 8 differences between them of over 0.2 eV (0.68 on average) were 29% off, and 100% had the right sign. So ωB97M-V missed our pass mark (tenfold, with differences under 50% off and 85% right in sign). No transition metal's rate was checked, nor the slowing at low pressure. These rates aren't in the simulation.", "Rh(MeCp)(chd)": {"fastest_at_400_°C": "Rh(MeCp)(chd) → Rh(MeCp) + chd", "doubts": ["A cyclic diene can pass its hydrogens to the metal and on to another ligand, or lose them as H2, in several steps, which the total lacks.", "Some of these results are doubtful; see the notes after them."], "log10 of a ceiling on the calculated channels' forward rate per second at 200, 300 and 400 °C": {"ωB97M-V": [-13.5, -7.5, -3.3], "PBE0-D3(BJ)": [-15.7, -9.3, -4.8], "r²SCAN-D4": [-18.0, -11.2, -6.4], "ωB97M(2)": [-20.7, -13.4, -8.3], "CCSD(T)": [-19.2, -12.2, -7.3]}, "notes_on_the_results": {"doubts": ["The fastest channel, Rh(MeCp)(chd) → Rh(MeCp) + chd, needs a change of spin, so its real rate may be lower by many powers of ten.", "ωB97M-V's energy of Rh(MeCp)(chd) → Rh(MeCp) + chd is 52 kJ/mol below CCSD(T)'s 373 (both electronic), so the main value is unsure."]}}, "HCHO": {"fastest_at_400_°C": "HCHO → CO + H2", "log10 of the calculated channels' forward rate per second at 200, 300 and 400 °C": {"ωB97M-V": [-27.2, -20.6, -16.0], "PBE0-D3(BJ)": [-26.6, -20.1, -15.5], "r²SCAN-D4": [-25.1, -18.9, -14.5], "ωB97M(2)": [-28.1, -21.3, -16.5], "CCSD(T)": [-27.1, -20.5, -15.9]}}}}, "simulated_growth": {"about": "Simulated every 25 °C. Growth is the metal's atoms a nm² in the last cycle, and counts from 0.15. It's unlimited, as in chemical vapour deposition, if it's over 30 or if a dose of the precursor by itself still deposits over a quarter as much after 200 to 1,900 s of it, on the shared steps, which lack any traps or routes that this cycle's add. That deposit may then still be changing, by tenfold or more. What one reactant deposits otherwise is named at about that share, and etching is a net loss of the metal. Such rates assume an endless supply of gas. Self-limited growth needn't be saturated, since the cycle may clear the residues that stop a reactant by itself. A window is where growth is self-limited, the metal's share of the deposit is within 9 at.% of the film's, the precursor doesn't go on depositing with its residues, and no foreign solid is named. One is named only if it's favoured at the end of every dose (in unlimited growth, of the precursor's), among the elements and the incomplete set of compounds, nearly all binary, that were calculated. The face also has to hold over one atom a nm² of each of its foreign elements, even if only in whole ligands, so a solid may be favoured within a window too. Of several, the one that gains most for each of its atoms is named, though another may be more stable. Wherever growth passed those tests as self-limited, up to five cycles were also run with the precursor's dose 100 times as long, and likewise with that of any co-reactant with Al or Zn. The precursor's part of a deposit is its metal, and that co-reactant's is all the rest. Unless that part was then under 4.5 atoms a nm², or under 7.5 times the usual growth, whole runs followed with the dose 10 and 100 times as long, and one that swings gives its mean. A rise from one length to the next is steep if each usual dose's length adds over 0.15 atoms a nm², and over a quarter of the usual growth. Growth doesn't count as self-limited where that part passes 45 atoms a nm² (80 for the precursor on a metal, with a co-reactant of Si or B, or with one of Al or Zn where the precursor alone deposits under 0.15) with or after a steep rise, even if it then levels off. Where the hundredfold dose gave under 45, but over 13.5 and over 22.5 times the usual growth, a dose 1,000 times as long was run too, which counts only if its own rise is steep. All those runs start from the clean face, which a longer dose can poison sooner, so a rise can be missed. The amounts are given up to 400 °C, and not for the further runs. All four functionals put every checked deposition from a halide, a carbonyl or RuO4 too far uphill, by about half of its enthalpy's mean size, so a lack of growth, or etching, may be false even where they agree.", "doubt": "The precursor's carbon has no sink in the model's main runs, so any that stays shuts the face, and limits the growth by assumption. A lack of deposition by the precursor alone, or a window's upper end, is therefore no sign that it's stable. In the other limit, if its carbon can also become graphite with no barrier, which may be too easy, the precursor alone first goes on depositing at 375 °C in rev-vdW-DF2. Only bare C atoms and chains become graphite, so any other fragments can jam the face, and delay that by over 100 K.", "rev-vdW-DF2": {"outcomes": {"50 to 450 °C": "no growth of Rh, with solid C favoured", "475 to 650 °C": "self-limited growth, with solid C favoured"}, "°C": [100, 150, 200, 250, 300, 350, 400], "Rh in a cycle": [0, 0, 0, 0, 0, 0, 0.0056], "Rh from the precursor alone, with no sink for its carbon": [0, 0, 0, 0, 0, 0, 0], "Rh from the precursor alone, if its residues can form solids, and its carbon graphite, with no barrier": [0, 0, 0, 0, 0, 0, 2.4], "C left in broken ligands by its first dose": [17, 18, 19, 19, 19, 18, 18], "at_400_°C_where_the_cycles_give_no_growth": {"left_on_each_nm2": {"CCHCHCHC*": 2.4, "CCHCHC*": 1.6}, "most_limiting_step": "cyclo[CCCHCHCHCH]* + H* → cyclo[CCHCHCHCHCH]*, in the dose and purge of HCHO. Its barrier on the bare face is 0.65 eV. Made ten times faster both ways, it raises the growth a few cycles later from 0.0056 to 0.046, the most of 30 tried that pile up no residue. Over the last 20 of 200 more cycles the mean growth is 0.068 with that haste, and 0.0055 without."}}, "r²SCAN+rVV10": {"outcomes": {"50 to 600 °C": "no growth of Rh, with solid C favoured", "625 °C": "self-limited growth, with solid C favoured", "650 °C": "no growth of Rh, with solid C favoured"}, "°C": [100, 150, 200, 250, 300, 350, 400], "Rh in a cycle": [0, 0, 0, 0, 0, 0, 0], "Rh from the precursor alone, with no sink for its carbon": [0, 0, 0, 0, 0, 0, 0], "Rh from the precursor alone, if its residues can form solids, and its carbon graphite, with no barrier": [0.013, 0, 0, 0, 0, 0, 2.7], "C left in broken ligands by its first dose": [18, 18, 19, 19, 19, 19, 19], "at_400_°C_where_the_cycles_give_no_growth": {"left_on_each_nm2": {"CCHCHCHC*": 2.2, "CCHCHC*": 1.8}, "most_limiting_step": "CHCHC* → CHC* + CH*, in the dose and purge of HCHO. Its barrier on the bare face is 1.19 eV. Made ten times faster both ways, it raises the growth a few cycles later from 0.0037 to 0.009, the most of 26 tried that pile up no residue. Over the last 20 of 200 more cycles the mean growth is 0.0082 with that haste, and 0.0037 without."}}, "optB88-vdW": {"outcomes": {"50 to 375 °C": "no growth of Rh, with solid C favoured", "400 to 600 °C": "self-limited growth, with solid C favoured", "625 to 650 °C": "unlimited growth, with solid C favoured"}, "°C": [100, 150, 200, 250, 300, 350, 400], "Rh in a cycle": [0, 0, 0, 0, 0.012, 0.019, 0.31], "Rh from the precursor alone, with no sink for its carbon": [0, 0, 0, 0, 0, 0, 0], "Rh from the precursor alone, if its residues can form solids, and its carbon graphite, with no barrier": [0, 0, 0, 0, 0, 0.021, 2.7], "still_changing_in_the_last_cycle": "300 to 325 °C", "C left in broken ligands by its first dose": [16, 17, 19, 19, 19, 19, 18], "at_375_°C_where_the_cycles_give_no_growth": {"left_on_each_nm2": {"CCHCHCHC*": 3.5, "CCHCHC*": 0.36}, "most_limiting_step": "CO* → CO(g), in the dose and purge of HCHO. Its barrier on the bare face is 2.00 eV. Made ten times faster both ways, it raises the growth a few cycles later from 0.023 to 0.14, the most of 30 tried that pile up no residue. Over the last 20 of 200 more cycles the mean growth is 0.15 with that haste, and 0.022 without."}}, "RPBE": {"outcomes": {"50 to 650 °C": "no growth of Rh"}, "°C": [100, 150, 200, 250, 300, 350, 400], "Rh in a cycle": [0, 0, 0, 0, 0, 0, 0], "Rh from the precursor alone, with no sink for its carbon": [0, 0, 0, 0, 0, 0, 0], "Rh from the precursor alone, if its residues can form solids, and its carbon graphite, with no barrier": [0, 0, 0, 0, 0, 0, 0], "C left in broken ligands by its first dose": [0, 0, 0, 0, 0, 0, 0], "at_400_°C_where_the_cycles_give_no_growth": {"left_on_each_nm2": {"C*": 0.16}, "most_limiting_step": "Rh(MeCp)(chd)* → Rh(cyclo[C(CH2)CHCHCHCH])(chd)* + H*, in the dose and purge of Rh(MeCp)(chd). Its barrier on the bare face is 0.53 eV. Made ten times faster both ways, it raises the growth a few cycles later from 7e-07 to 5.2e-06, the most of 46 tried that pile up no residue. Over the last 20 of 200 more cycles the mean growth is 4.6e-06 with that haste, and 6.2e-07 without."}}, "rev-vdW-DF2, if every adsorbate crowds every other": {"50 to 500 °C": "no growth of Rh, with solid C favoured", "525 to 650 °C": "self-limited growth, with solid C favoured"}}, "one_simulated_cycle": {"about": "Cycle 7 of rev-vdW-DF2's simulation at 475 °C, on each nm². Only the largest amounts are given.", "doses": [{"dose": "Rh(MeCp)(chd)", "gases_given_off_less_taken_up": {"H2(g)": 0.57, "Rh(MeCp)(chd)(g)": -0.26, "C6H6(g)": 0.24, "chd(g)": 0.013}, "left_after_its_purge": {"CCHCHC*": 3.7, "CCHCHCHC*": 0.61}}, {"dose": "HCHO", "gases_given_off_less_taken_up": {"HCHO(g)": -1200000, "H2(g)": 1200000, "CO(g)": 1200000, "CO2(g)": 1.1, "C6H6(g)": 0.43, "C2H2(g)": 0.048, "CH4(g)": 0.025}, "left_after_its_purge": {"CCHCHC*": 3.4, "C*": 0.55, "CCHCHCHC*": 0.38}}]}, "simulated_window_up_to_400_°C": {"rev-vdW-DF2": "none", "r²SCAN+rVV10": "none", "optB88-vdW": "none", "RPBE": "none", "agreement": "No functional has one.", "rev-vdW-DF2, if every adsorbate crowds every other": "none", "self-limited growth, without the window's other conditions": {"rev-vdW-DF2": "none", "r²SCAN+rVV10": "none", "optB88-vdW": "400 °C", "RPBE": "none"}}}